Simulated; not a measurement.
{"series": "Al(dmap)(CH3)* → Al(dmap)* + CH3* (dmap is 1-dimethylamino-2-propoxide, C5H12NO) on NiAl(110)", "what_changes": "the layer that covers the face", "about": "These values are gathered from the members' own records, and the series may have further members that aren't given here. A pair of members is compared in the methods that have both. The methods disagree on it if two put it in opposite orders, each by more than any stated margin, and it's otherwise too close to tell if one is within that margin. Signs are counted likewise. A percentage is null where the mean size is within the margin. Agreement between methods doesn't show that they're right.", "quantities": [{"quantity": "the top above the reactants, in eV", "methods_and_checks": ["Plane-wave PAW DFT. rev-vdW-DF2 made the structures and vibrations, from starts that learned potentials proposed, and r²SCAN+rVV10, optB88-vdW and RPBE are single points on those structures. optB88-vdW is close kin to rev-vdW-DF2, so their agreement shows little. RPBE has no dispersion, so it binds large fragments too weakly, to the slab and to each other. A star marks what is adsorbed. Energies are electronic, with no zero-point energy unless they say so. PET-MAD ran with D3 dispersion. A covered cell keeps its whole layer, and no barrier to getting through that is counted. Against 15 barriers of small molecules on Ru, Rh, Ir and NiAl, derived from measurements (three are those of functionals that match molecular beams, one of them RPBE), the mean absolute error was 0.41 eV (46% of the mean size) in rev-vdW-DF2, 0.50 (55%) in r²SCAN+rVV10, 0.35 (39%) in optB88-vdW and 0.16 (18%) in RPBE. On average rev-vdW-DF2 put the 7 from the gas 0.56 eV (77%) too low, the 5 splittings on the surface 0.29 eV (31%) too low and the 3 recombinations 0.28 eV (22%) too high. In rev-vdW-DF2, 29 differences between them of over 0.2 eV (0.87 on average) were 58% off, and 86% had the right sign. So rev-vdW-DF2 missed our pass mark (0.2 eV and 25%, with differences under 50% off and 85% right in sign). RPBE met it. Trends between faces are barely tested. No measured case had a halogen, a precursor or a large ligand, or was on Mo or a silicide. That check is of clean faces. Among spectators only two values were checked, water's binding among O on Ru and CO's barrier to burning among O on Rh (with 0.44 of a layer, against the measured 0.5), and the mean absolute error was 0.18 eV (20% of the mean size) in rev-vdW-DF2, 0.33 (37%) in r²SCAN+rVV10, 0.18 (21%) in optB88-vdW and 0.27 (30%) in RPBE. These are too few for a pass."], "members": [{"member": "none", "rev-vdW-DF2": 1.16, "r²SCAN+rVV10": 1.21, "optB88-vdW": 1.18, "RPBE": 0.93}, {"member": "Al(CH3)*, 3 in the cell, or 3.2 a nm²", "rev-vdW-DF2": 1.09, "r²SCAN+rVV10": 1.13, "optB88-vdW": 1.13, "RPBE": 0.82}], "agreement": {"margin": 0.05, "all methods but RPBE": {"on_each_member's_sign": {"agree": 2, "disagree": 0}, "on_each_pair's_order": {"agree": 0, "disagree": 0, "too_close_to_tell": 1}}, "all methods": {"on_each_member's_sign": {"agree": 2, "disagree": 0}, "on_each_pair's_order": {"agree": 0, "disagree": 0, "too_close_to_tell": 1}}, "r²SCAN+rVV10 against rev-vdW-DF2": {"on_each_member's_sign": {"agree": 2, "disagree": 0}, "on_each_pair's_order": {"agree": 1, "disagree": 0}, "mean_difference": 0.045, "mean_absolute_difference_as_percent_of_the_mean_size": 4.0, "mean_absolute_difference_in_changes_between_members_as_percent_of_their_mean_size": 14.3}, "optB88-vdW against rev-vdW-DF2": {"on_each_member's_sign": {"agree": 2, "disagree": 0}, "on_each_pair's_order": {"agree": 0, "disagree": 0, "too_close_to_tell": 1}, "mean_difference": 0.03, "mean_absolute_difference_as_percent_of_the_mean_size": 2.7, "mean_absolute_difference_in_changes_between_members_as_percent_of_their_mean_size": 28.6}, "RPBE against rev-vdW-DF2": {"on_each_member's_sign": {"agree": 2, "disagree": 0}, "on_each_pair's_order": {"agree": 1, "disagree": 0}, "mean_difference": -0.25, "mean_absolute_difference_as_percent_of_the_mean_size": 22.2, "mean_absolute_difference_in_changes_between_members_as_percent_of_their_mean_size": 57.1}}}]}